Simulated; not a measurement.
{"property": "capture of carriers at a defect's level", "host": "SiGe, ordered as zinc blende (the real alloy is random)", "formula": "SiGe", "space_group": "F-43m", "defect": "an interstitial Fe", "symbol": "Fe_i", "level": "(+1/0)", "series": ["Capture at the levels of Fe_i in SiGe, ordered as zinc blende (the real alloy is random)", "Capture at the (+1/0) level of Fe_i in SiGe, ordered as zinc blende (the real alloy is random), alone and with a neighbouring defect", "Capture at the (+1/0) level of interstitials in SiGe, ordered as zinc blende (the real alloy is random)", "Capture at the (+1/0) level of interstitial Fe, in several hosts"], "method": "Every value is calculated by DFT, and not measured, in our plane-wave PAW DFT code. Each is under its method's name: the screened hybrid HSE06; DD-r²SCAN, which is r²SCAN with a share of 1/ε∞ = 0.081 of unscreened exact exchange; the middle-range hybrid HISS; or plain r²SCAN, whose gap is too narrow. The cell has 216 sites, on r²SCAN's lattice, with a shifted 2×2×2 k-mesh and smooth cutoffs centred on 390 eV (HSE06 and HISS) and 510 eV (DD-r²SCAN and r²SCAN). The defect's runs and the band edges take large frozen cores for Ge. Each charge's start came from a search of many sites, shapes and spins in r²SCAN and HSE06. HSE06 relaxed those starts. To find two states that a downhill path joins, one charge's structure is then given the other charge and relaxed. Each method relaxed both states at those spins, and followed each along the line through the minima, with closed shells kept unpolarised. Lower electronic states were searched for at both minima's structures, and not at the other points. The points take a looser SCF tolerance than the default, which moved a test's energy by under 0.2 meV. Where the carrier leaves its orbital on the defect, the difference of the two curves is extended as a straight line. Levels have Kumagai and Oba's correction (Phys. Rev. B 89, 195205), and count from that method's own band edges. Cross-sections follow Alkauskas, Yan and Van de Walle (Phys. Rev. B 90, 075202), on each method's anharmonic curves. All take HSE06's electron–phonon coupling with the bands within 26 meV of the edge, uncorrected for the cell's charge, and a point charge's Sommerfeld factor at HSE06's harmonic mean mass. That analysis is by our own code. There is no spin–orbit coupling, dispersion term, vibrational entropy or narrowing of the gap by vibrations.", "lab_check": {"result": "This kind missed most of the marks that were set before it was compared with measurements. Only its levels passed. The figures are HSE06's, mostly for Si, Ge and GaN, and no gate oxide or silicon nitride was checked.", "levels": "Passed in HSE06 and DD-r²SCAN, and missed in the other two. 55 of 57 were found, and missed by 0.13 eV on average (10% of the gap), and by up to 0.67. DD-r²SCAN's missed by 0.13, HISS's by 0.18 and r²SCAN's by 0.28. Differences within a host missed by 0.14 eV, which is 90% of their mean size, though those over 0.2 eV had the right sign in 93% of pairs. The only three in oxides (Ga₂O₃ and ZnO) were all about 0.4 eV too shallow (34 to 71% of their depth). HSE06's gaps of GaN and AlN are 8% too narrow, and the other hybrids' 5 to 16% too wide. Oxides' gaps may be further off.", "relaxation_energies": "Missed. 20 were too large by 0.17 eV on average (53% of the measured mean), as an offset and not a factor, and the other hybrids' were larger still. In GaN about 0.07 eV of that comes from how the measured ones are defined. Changes within a host were good to 28%, and those over 0.1 eV had the right sign in 96% of pairs. Ten phonon energies were 37% too low, largely as they leave out the ions beyond the cell.", "light": "Missed. All 16 energies were too low, by 0.45 eV on average (17%; DD-r²SCAN's missed by 12% and HISS's by 11%) and by up to 1.3 in ZnO, though changes over 0.2 eV within a host all had the right sign. Ten widths in GaN were within 11% on average, but their order was unreliable.", "cross_sections": "Missed badly. 30 of 44 got a value. The 16 that release under three times their relaxation energy were off by a median factor of 10, and by up to 10⁵. The other 14 were off by a median factor of about 6,000, and by up to 10¹⁰ or more, nearly all too low, as were all 7 at attractive centres.", "barriers": "Missed. The cross-sections' own had a value for only 11, which missed by 0.02 eV on average, or as much as their size. Of the 16 classical barriers on the curves, 8 were under 0.1 eV, and the rest were 0.12 to 2.3 eV. So a high barrier or a small cross-section here doesn't show that the real capture is slow."}, "known_error": "A random sample, of 69 levels of 25 defects, was repeated in HSE06 in a cell about twice as large, at one k-point. In gaps over 2 eV the levels moved by 0.3% of the gap on average, the relaxation energies by 1.5% of their mean and the barriers by 5% of theirs. In narrower gaps those were 1.3%, 7% and 27%, the last mostly in a few cases. Cross-sections typically moved under twofold, but at worst by over 10⁵ (in Ge). By the later, fuller set of those repeats, about one in nine distances between the minima, and one in seven Huang–Rhys factors, moved by 10% or more. Searching 26 crossings in all coordinates changed their barriers by about 20% of their mean, and lowered 5 by over 0.1 eV. In a small cell, VASP's HSE06 repeated 172 sums of the two relaxation energies to 0.3% of their mean in the wider gaps, and to 0.5% in the narrower. In one more it ended in another electronic state, and was 55% higher. A barrier that rests on an extended curve is rough. Searching 47 defects again, with three times the random moves, found a state that was over 0.1 eV lower at 5 of their 154 stable charges (3%), all in oxides.", "definitions": "Q is the mass-weighted distance along the straight line from the higher charge's minimum (x = 0) to the lower's (x = 1). A charge's relaxation energy is its energy at the other's structure above its own minimum. Its phonon energy is from the cell's curvature along Q about that minimum, and its Huang–Rhys factor counts the phonons in its relaxation. A barrier on the curves is the least classical energy at which the two states meet, with the carrier at its band's edge. Tunnelling or a crossing off the line can make a real activation energy far lower, and a repulsive centre's field adds to it. Marcus's is (released − λ)²/4λ, for the mean relaxation energy λ, where the two are within twofold. A capture is inverted if it releases more than the final charge's relaxation energy. Light's energies are vertical ones, between the level and that band's edge. They're given where they lie in the gap and both charges keep the carrier on the defect, and don't show that it glows. A width is at half height, for a Gaussian. It takes one vibration along the line for all those in the cell, and so is narrower than they would give wherever soft and stiff ones both take part. A cross-section is for direct capture by many phonons alone, into one final structure, and is the coefficient over √(3kT/m), with the density-of-states mass. It leaves out capture through excited or hydrogen-like states, other vibrations, Auger capture and light, so a real one can be far larger. The carrier is taken to be in its band, though many oxides trap holes by themselves. A host's atom between the sites, with an empty site beside it, has sometimes just swung aside by about 1 Å, with its bonds whole. A small v is a vacancy.", "band_gap_eV": {"HSE06": 1.09, "DD-r²SCAN": 1.1, "HISS": 1.35, "r²SCAN": 0.77}, "level_above_valence_band_eV": {"HSE06": 0.72, "DD-r²SCAN": 0.45, "HISS": 1.11, "r²SCAN": 0.13}, "distance_between_the_minima_u½Å": {"HSE06": 1.56, "DD-r²SCAN": 1.55, "HISS": 1.53, "r²SCAN": 1.5}, "longest_move_of_an_atom_Å": {"HSE06": 0.12, "DD-r²SCAN": 0.12, "HISS": 0.12, "r²SCAN": 0.11}, "states": [{"charge": 1, "net_spin_μB": 3, "structure_in_HSE06": "One Fe lies between the sites, with 4 Si at 2.45 to 2.51 Å and 6 Ge at 2.77 to 2.85 Å.", "relaxation_energy_eV": {"HSE06": 0.12, "DD-r²SCAN": 0.11, "HISS": 0.15, "r²SCAN": 0.09}, "phonon_energy_meV": {"HSE06": 20, "DD-r²SCAN": 20, "HISS": 22, "r²SCAN": 18}, "Huang_Rhys_factor": {"HSE06": 6.1, "DD-r²SCAN": 5.8, "HISS": 6.5, "r²SCAN": 5.0}}, {"charge": 0, "net_spin_μB": 2, "structure_in_HSE06": "One Fe lies between the sites, with 4 Si at 2.41 Å and 6 Ge at 2.80 Å.", "relaxation_energy_eV": {"HSE06": 0.12, "DD-r²SCAN": 0.12, "HISS": 0.14, "r²SCAN": 0.1}, "phonon_energy_meV": {"HSE06": 21, "DD-r²SCAN": 20, "HISS": 23, "r²SCAN": 19}, "Huang_Rhys_factor": {"HSE06": 5.8, "DD-r²SCAN": 5.7, "HISS": 6.2, "r²SCAN": 5.0}}], "electron_capture": {"reaction": "Fe_i(+1) + e⁻ → Fe_i(0)", "centre": "attractive", "energy_released_eV": {"HSE06": 0.38, "DD-r²SCAN": 0.64, "HISS": 0.24, "r²SCAN": 0.65}, "barrier_rests_on_an_extended_curve_in": "DD-r²SCAN and r²SCAN", "barrier_on_the_curves_eV": {"HSE06": 0.16, "DD-r²SCAN": 0.71, "HISS": 0.02, "r²SCAN": 0.91}, "Marcus's_barrier_eV": {"HSE06": 0.13, "DD-r²SCAN": 0.61, "HISS": 0.02, "r²SCAN": 0.83}, "emitted_light_eV": {"HSE06": 0.26, "DD-r²SCAN": 0.53, "HISS": 0.1, "r²SCAN": 0.55}, "its_width_at_0_K_eV": {"HSE06": 0.11, "DD-r²SCAN": 0.11, "r²SCAN": 0.1}, "absorbed_light_that_frees_the_carrier_eV": {"HSE06": 0.5, "DD-r²SCAN": 0.76, "HISS": 0.39, "r²SCAN": 0.74}, "doubts_on_the_cross_section": "In HSE06 the capture releases over three times its relaxation energy, where one vibration gives far too little, and other routes usually take over. An attractive centre often captures much faster through its hydrogen-like states.", "direct_multiphonon_cross_section_at_300_K_cm²": {"HSE06": 4.1e-16, "DD-r²SCAN": 6.5e-22, "HISS": 1.1e-14, "r²SCAN": 8.4e-24}, "its_range_among_the_hybrids_in_decades": 7.2, "in_HSE06": {"coupling_eV_per_u½Å": 0.0088, "coupling_taken_at": "Fe_i(0)", "Sommerfeld_factor_at_300_K": 6.7, "coefficient_at_300_K_cm³_per_s": 8.3e-09, "cross_section_cm²": {"150 K": 8e-17, "450 K": 9.6e-16}, "its_activation_energy_near_300_K_eV": 0.06}}, "hole_capture": {"reaction": "Fe_i(0) + h⁺ → Fe_i(+1)", "centre": "neutral", "energy_released_eV": {"HSE06": 0.72, "DD-r²SCAN": 0.45, "HISS": 1.11, "r²SCAN": 0.13}, "barrier_rests_on_an_extended_curve_in": "HSE06, DD-r²SCAN, HISS and r²SCAN", "barrier_on_the_curves_eV": {"HSE06": 0.78, "DD-r²SCAN": 0.28, "HISS": 1.75, "r²SCAN": 0.0}, "Marcus's_barrier_eV": {"HSE06": 0.73, "DD-r²SCAN": 0.25, "HISS": 1.63, "r²SCAN": 0.0}, "emitted_light_eV": {"HSE06": 0.59, "DD-r²SCAN": 0.34, "HISS": 0.96}, "its_width_at_0_K_eV": {"HSE06": 0.12, "DD-r²SCAN": 0.11, "HISS": 0.14}, "absorbed_light_that_frees_the_carrier_eV": {"HSE06": 0.83, "DD-r²SCAN": 0.57, "HISS": 1.25, "r²SCAN": 0.22}, "no_cross_section": "No usable electron–phonon coupling was obtained."}, "agreement_between_methods": {"the_level_lies": {"in the gap's upper half": "HSE06 and HISS", "in the gap's lower half": "DD-r²SCAN and r²SCAN"}, "the_lower_barrier_on_the_curves_is": {"the electron's": "HSE06 and HISS", "the hole's": "DD-r²SCAN and r²SCAN"}, "the_electron's_capture_is": {"inverted": "HSE06, DD-r²SCAN, HISS and r²SCAN"}, "the_hole's_capture_is": {"inverted": "HSE06, DD-r²SCAN, HISS and r²SCAN"}, "range_of_λ_among_the_hybrids_as_percent_of_its_mean": 23}, "atoms_in_HSE06": {"orbital_that_takes_the_carrier": "By Löwdin's projections at x = 0.5 and one k-point, which can make like atoms differ, it has 67% on Fe1 (mostly d), and 3% on the half of the atoms that is furthest from the defect.", "bonds_and_near_distances_that_change_most_Å_from_+1_to_0": ["Si4–Fe1 2.508 → 2.412", "Ge2–Si2 2.470 → 2.422", "Ge1–Si1 2.470 → 2.422", "Ge3–Si3 2.470 → 2.422", "Ge6–Fe1 2.847 → 2.803", "Ge5–Fe1 2.846 → 2.803"], "columns": "atom | place at x = 0, in Å from the defect's middle | move to x = 1, in Å | moments at x = 0 and 1, in μB", "nearest_atoms": ["Fe1 | 0.00 0.00 0.00 | 0.01 -0.01 -0.01 | 2.71 2.17", "Si1 | 1.44 1.37 -1.44 | -0.03 0.01 0.03 | 0.03 0.01", "Si2 | -1.37 -1.44 -1.44 | -0.01 0.03 0.03 | 0.03 0.01", "Si3 | 1.44 -1.44 1.37 | -0.03 0.03 0.01 | 0.03 0.01", "Si4 | -1.45 1.45 1.45 | 0.07 -0.07 -0.07 | 0.02 0.01", "Ge1 | 0.00 2.77 0.00 | 0.02 0.02 -0.02 | 0.02 -0.02", "Ge2 | -2.77 0.00 0.00 | -0.02 -0.02 -0.02 | 0.02 -0.02", "Ge3 | 0.00 0.00 2.77 | 0.02 -0.02 0.02 | 0.02 -0.02", "Ge4 | 0.02 -0.02 -2.85 | -0.01 0.01 0.03 | 0.00 -0.02", "Ge5 | 2.85 -0.02 -0.02 | -0.03 0.01 0.01 | 0.00 -0.02", "Ge6 | 0.02 -2.85 -0.02 | -0.01 0.03 0.01 | 0.00 -0.02", "Ge7 | -2.82 2.82 2.82 | 0.06 -0.06 -0.06 | 0.01 0.00"]}, "curves_in_HSE06": {"columns": "x | Q in u½Å | the cell's energy in eV above its own minimum, of Fe_i(+1) | of Fe_i(0). Brackets mark a point that the curve leaves out, as one charge's electrons are changing their state there or before it, and a dash one that wasn't obtained.", "points": ["-5.06 | -7.89 | 2.578 | (3.002)", "-3.62 | -5.64 | 1.381 | 2.146", "-2.30 | -3.59 | 0.584 | 1.171", "-1.08 | -1.68 | 0.133 | 0.490", "0.00 | 0.00 | 0.000 | 0.119", "0.25 | 0.39 | 0.008 | 0.068", "0.50 | 0.78 | 0.030 | 0.030", "0.75 | 1.17 | 0.069 | 0.008", "1.00 | 1.56 | 0.123 | 0.000", "2.07 | 3.23 | (0.436) | 0.149", "3.13 | 4.88 | – | 0.617", "4.16 | 6.48 | – | 1.418", "5.19 | 8.09 | – | 2.621"]}, "host_crystal": {"primitive_cell_Å": ["2.7734 -2.7734 0.0000", "-2.7734 0.0000 -2.7734", "2.7734 2.7734 0.0000"], "supercell_matrix": [[3, 6, 3], [3, 0, 3], [3, 0, -3]], "nearest_image_Å": 16.6, "means_over_directions_in_HSE06": {"optical_permittivity": 12.37, "static_permittivity": 12.4}, "masses_of_one_band_and_valley_in_HSE06": {"electron": {"density_of_states": 0.33, "harmonic_mean": 0.26}, "hole": {"density_of_states": 0.46, "harmonic_mean": 0.16}}}, "run_times": ["HSE06 relaxation and search for lower electronic states in our DFT code, 3 runs (217 atoms): 60 to 105 s each on one H200.", "HSE06 in our DFT code: both charges' relaxations, the points of both curves, and the searches for lower electronic states (217 atoms): 661 s on one H200.", "HSE06 relaxation of the perfect supercell, and band edges in the primitive cell, in our DFT code (216 atoms): 18 s on one H200.", "HSE06 electron–phonon couplings with the band edges in our DFT code (217 atoms): 254 s on one H200.", "DD-r²SCAN in our DFT code: both charges' relaxations, the points of both curves, and the searches for lower electronic states (217 atoms): 897 s on one H200.", "DD-r²SCAN relaxation of the perfect supercell, and band edges in the primitive cell, in our DFT code (216 atoms): 23 s on one H200.", "HISS in our DFT code: both charges' relaxations, the points of both curves, and the searches for lower electronic states (217 atoms): 841 s on one H200.", "HISS relaxation of the perfect supercell, and band edges in the primitive cell, in our DFT code (216 atoms): 36 s on one H200.", "r²SCAN in our DFT code: both charges' relaxations, the points of both curves, and the searches for lower electronic states (217 atoms): 3,737 s on 32 vCPUs (AMD EPYC).", "r²SCAN relaxation of the perfect supercell, and band edges in the primitive cell, in our DFT code (216 atoms): 63 s on 32 vCPUs (AMD EPYC)."]}